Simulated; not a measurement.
{"formula": "CeScSb", "space_group": "I4/mmm", "property": "a calculation that gave no result", "of": {"calculation": "magnetocrystalline anisotropy", "settings": {"functional": "r2SCAN", "self-consistent": false}}, "method": {"name": "magnetocrystalline anisotropy, for the crystal as relaxed in r²SCAN+rVV10", "program": "dft"}, "notes": ["The remaining notes are on the crystal's structure and ground state.", "r²SCAN leaves the 4f electron of trivalent Ce at the Fermi level, which can make an insulator a metal. A partly filled 4f shell has several states in r²SCAN, and a calculation can end in one that is up to 0.1 eV per atom above the lowest.", "r²SCAN+rVV10 can give a metal moments that are too large, or that the real one lacks, and can choose the wrong order."], "caution": "The crystal's structure or ground state is in some doubt; see the notes after the results.", "structure": {"cell": {"a": 4.446, "c": 16.945}, "sites": [["Ce", "4e", 0, 0, 0.1787], ["Sc", "4c", 0, 0.5, 0], ["Sb", "4e", 0, 0, 0.3768]], "relaxed_in": "r²SCAN+rVV10", "starting_structure": "a calculated one from the Materials Project"}, "ground_state": {"method": "r²SCAN+rVV10", "program": "dft", "energy_above_hull_meV_per_atom": 0, "magnetic_order": "ferromagnetic"}, "notes_on_the_results": {"notes": ["The anisotropy is not settled, since the spins' response to spin–orbit coupling could not be solved.", "The remaining notes are on the crystal's structure and ground state.", "An estimate puts this formula's other structure higher. It rests on a stored DFT result in the DFT code's r²SCAN, shifted by a fit to the scale of the DFT code's r²SCAN+rVV10. Only the shift depends on a structure that a learned potential relaxed.", "A further run with spin–orbit coupling ended with markedly other moments than the ground state's, which may or may not be the coupling's doing."]}, "run_times": {"this_calculation": ["r²SCAN single point with force-theorem magnetic anisotropy, stopped by an error (6 atoms, 243 k-points, spin-polarised): 22 s on 16 vCPUs (AMD EPYC)."]}}